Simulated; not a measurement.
{"property": "binding energies and charge levels of a defect pair", "host": "monoclinic ZrO₂", "formula": "ZrO2", "space_group": "P2_1/c", "defect": "Ta on a site of Zr next to Y on a site of Zr", "symbol": "Ta_Zr–Y_Zr", "method": "The defects' values and the gaps are calculated by DFT, and not measured. The main ones are the hybrid HSE06's, with PBE0's and r²SCAN's beside them where those were obtained. The program is the DFT code, a plane-wave PAW code, at 420 eV, with one mean-value k-point in each supercell. In every functional the cell is held at r²SCAN's lattice, and the host's sites and the distances between them are r²SCAN's. At each charge r²SCAN relaxed many starts in the small cell (sites, bonds made or broken, spins and random moves), and the best of those in the main cell. HSE06 then relaxed the best few at the charges that might be stable, with further starts where a carrier might settle on one atom. PBE0, whose gap is wider, relaxed HSE06's lowest states again. Charged cells have Kumagai and Oba's correction (Phys. Rev. B 89, 195205), by our own code, with the static permittivity. Band edges are the perfect crystal's in the same functional, a hybrid's from a coarse mesh plus r²SCAN's change to a fine one, and they aren't shifted to the measured gap. As a check of the size, r²SCAN's lowest structures were relaxed again in the large cell. There is no spin–orbit coupling, dispersion term or vibrational energy. Each run's spin is collinear and fixed. Open shells with no net spin were tried only on dangling bonds in a covalent crystal, or where some moments had turned over by themselves. Holes on separate anions were mostly tried only with parallel spins, so their net spin is undecided.", "known_error": "Against 60 measured levels of pairs, most of them in Si and none a deep one in an oxide, this method's HSE06 missed by 0.09 eV on average and by at most 0.42, so close levels or spins may be in the wrong order, and 14 of the 60 came out metastable or at or beyond a band's edge. Against 18 measured binding energies HSE06 missed by 0.21 eV on average and by at most 0.74, nearly always binding too strongly. Other functionals' values weren't checked against measurements. Levels in wide-gap oxides and nitrides are probably less sure, since they move with the share of exact exchange. The large cell moved about 95% of r²SCAN's levels and bindings by 0.09 eV or less, though it tends to move a layered host's further. Searching 61 defects again, with three times the random moves, found a lower state in HSE06 for 5 of them, by 0.2 to 0.5 eV, and at 7 of 183 stable charges.", "definitions": "The two parts are nearest neighbours of their kinds of site, and an interstitial lies beside its partner or on an atom beside it. A binding energy is the separate parts' energy less the pair's, so it's positive where they attract. At a fixed charge the parts share it in the cheapest way that their counted states allow, which may leave a hole (h⁺) or an electron (e⁻) to the crystal. At a given Fermi level each has its own stable charge, and electrons come and go at that level. A neutral defect is the lowest of its neutral state and its charged ones with their carriers given to the crystal, at the band's edge or self-trapped. Each charge has the lowest sites, shape and spin that were found for it, so a level may join states on unlike sites. Levels are thermodynamic. Stable charges, structures and unlabelled values are HSE06's. A level at or just beyond an edge is of a localised state, and may lie inside the real gap, above all where HSE06's is too narrow. Another functional's values are for the same charges, from its own valence band, and may lie outside its own gap. They're left out where no such state was obtained in it, or its lowest isn't counted. A state isn't counted if a carrier has over 30% of its weight spread on the far half of the atoms, so shallow, hydrogen-like levels are missing, and such a donor or acceptor shows as charged across the gap. Nor is one in which the host breaks down at an extreme charge, by joining its anions with more holes than the parts bring or by further atoms leaving their sites, though most that have a milder charge's shape do count, as do most pairs with v_O at +2. Such states weren't searched in full. A state's energy is its cell's less the perfect cell's, with its electrons exchanged at the valence band's top and no reservoir for its atoms. Its nearest atoms are in Å from its middle. An atom's moment is the spin in its share of the cell, which can be a neighbour's dangling bond's. A small v is a vacancy.", "notes_with_values_in_HSE06_unless_they_name_another_method": ["Some of these results are doubtful; see the notes after them."], "band_gap_eV": {"HSE06": 5.21, "PBE0": 5.97, "r2SCAN": 4.16}, "binding_energies": {"at_fixed_charge": [{"reaction": "Ta_Zr(+1) + Y_Zr(0) → Ta_Zr–Y_Zr(+1)", "binding_eV": {"HSE06": 0.11, "PBE0": 0.11}}, {"reaction": "Ta_Zr(+1) + Y_Zr(-1) → Ta_Zr–Y_Zr(0)", "binding_eV": {"HSE06": 0.26, "PBE0": 0.26, "r2SCAN": 0.25, "r2SCAN_in_the_large_cell": 0.25}}, {"reaction": "Ta_Zr(0) + Y_Zr(-1) → Ta_Zr–Y_Zr(-1)", "binding_eV": {"HSE06": 0.08, "PBE0": 0.08, "r2SCAN": 0.09, "r2SCAN_in_the_large_cell": 0.09}}], "by_fermi_level_in_HSE06": [{"fermi_level": "the host's own trapped hole's", "reaction": "Ta_Zr(+1) + Y_Zr(+1) + e⁻ → Ta_Zr–Y_Zr(+1)", "doubt": "Undecided, since in HSE06 it would move by -1.7 eV with the rearranged states that aren't counted.", "binding_eV": {"HSE06": -0.02}}, {"fermi_level": "mid-gap", "reaction": "Ta_Zr(+1) + Y_Zr(-1) → Ta_Zr–Y_Zr(0)", "binding_eV": {"HSE06": 0.26}}, {"fermi_level": "the conduction band's bottom", "reaction": "Ta_Zr(0) + Y_Zr(-1) → Ta_Zr–Y_Zr(-1)", "binding_eV": {"HSE06": 0.08}}], "between_neutral_defects_in_HSE06": {"binding_eV": {"HSE06": 4.34}, "with_their_carriers_in_the_crystal": []}, "further_apart_in_r2SCAN": {"charge": 0, "about": "Some pairings beyond nearest neighbours, on the nearest pair's kinds of site, each relaxed once at its spin, with no search. A negative energy means that it's bound more strongly.", "pairings": [{"sites_apart_Å": 4.56, "energy_above_the_nearest_pair_eV": {"r2SCAN": 0.13}}]}}, "stable_charges_in_HSE06": [1, 0, -1], "charge_transition_levels": [{"transition": "(+1/0)", "above_valence_band_eV": {"HSE06": 0.34, "PBE0": 0.72}, "below_conduction_band_in_HSE06_eV": 4.87}, {"transition": "(0/-1)", "above_valence_band_eV": {"HSE06": 4.74, "PBE0": 5.14, "r2SCAN": 4.04, "r2SCAN_in_the_large_cell": 4.03}, "below_conduction_band_in_HSE06_eV": 0.46}], "parts_alone": {"Ta_Zr": {"stable_charges_in_HSE06": [1, 0], "charge_transition_levels": [{"transition": "(+1/0)", "above_valence_band_eV": {"HSE06": 4.57, "PBE0": 4.96, "r2SCAN": 3.87, "r2SCAN_in_the_large_cell": 3.87}, "below_conduction_band_in_HSE06_eV": 0.64}]}, "Y_Zr": {"stable_charges_in_HSE06": [1, 0, -1], "charge_transition_levels": [{"transition": "(+1/0)", "above_valence_band_eV": {"HSE06": 0.31, "PBE0": 0.68}, "below_conduction_band_in_HSE06_eV": 4.9}, {"transition": "(0/-1)", "above_valence_band_eV": {"HSE06": 0.48, "PBE0": 0.86}, "below_conduction_band_in_HSE06_eV": 4.73}]}}, "states": [{"method": "HSE06", "charge": 1, "stable_for_fermi_levels_eV": [0.0, 0.34], "net_spin_μB": 1, "structure": "One Ta lies on a 7-fold site of Zr, with 7 O at 1.91 to 2.23 Å. One Y lies on a 7-fold site of Zr, with 7 O at 2.18 to 2.36 Å. Those two atoms are 3.99 Å apart. Its largest moments, in μB, are 0.83 on O.", "energy_eV": {"HSE06": -5410.153}, "of_which_Kumagai_Oba_correction_eV": 0.074, "nearest_atoms": ["Ta 1.45 -1.36 -0.20", "Y -1.45 1.36 0.20", "O -0.14 -0.32 -0.45", "O 0.31 -2.79 0.49", "O 0.74 -1.98 -2.04", "O 2.97 -2.42 -1.12", "O 2.09 0.10 1.16", "O 0.38 2.46 0.62", "O 2.55 -2.34 1.42", "O -2.21 2.86 -1.25", "O 2.52 0.18 -1.40", "O -3.03 0.11 1.32", "O -2.58 0.20 -1.45", "O -2.62 2.89 1.49", "O -0.59 0.55 2.24"], "next_state_found": {"method": "HSE06", "higher_by_eV": {"HSE06": 0.12}, "net_spin_μB": 1, "structure": "One Ta lies on a 7-fold site of Zr, with 7 O at 1.92 to 2.24 Å. One Y lies on a 7-fold site of Zr, with 7 O at 2.24 to 2.33 Å. Those two atoms are 4.00 Å apart. Its largest moments, in μB, are 0.56 on O and 0.39 on O."}}, {"method": "HSE06", "charge": 0, "stable_for_fermi_levels_eV": [0.34, 4.74], "net_spin_μB": 0, "structure": "One Ta lies on a 7-fold site of Zr, with 7 O at 1.91 to 2.24 Å. One Y lies on a 7-fold site of Zr, with 7 O at 2.17 to 2.34 Å. Those two atoms are 3.98 Å apart.", "energy_eV": {"HSE06": -5409.814}, "of_which_Kumagai_Oba_correction_eV": 0, "nearest_atoms": ["Ta 1.45 -1.34 -0.22", "Y -1.45 1.34 0.22", "O -0.12 -0.30 -0.51", "O 0.32 -2.76 0.48", "O 2.97 -2.40 -1.13", "O 2.11 0.09 1.12", "O 0.75 -1.98 -2.07", "O 0.37 2.46 0.58", "O 2.56 -2.34 1.41", "O 2.53 0.21 -1.43", "O -2.20 2.87 -1.26", "O -0.65 0.61 2.21", "O -3.09 0.13 1.27", "O -2.58 0.21 -1.48", "O -2.63 2.93 1.48"], "next_state_found": {"method": "HSE06", "higher_by_eV": {"HSE06": 0.07}, "net_spin_μB": 0, "structure": "One Ta lies on a 7-fold site of Zr, with 7 O at 1.95 to 2.21 Å. One Y lies on a 7-fold site of Zr, with 7 O at 2.18 to 2.37 Å. Those two atoms are 3.48 Å apart."}}, {"method": "HSE06", "charge": -1, "stable_for_fermi_levels_eV": [4.74, 5.21], "net_spin_μB": 1, "structure": "One Ta lies on a 7-fold site of Zr, with 7 O at 2.01 to 2.24 Å. One Y lies on a 7-fold site of Zr, with 7 O at 2.18 to 2.37 Å. Those two atoms are 3.34 Å apart. Its largest moments, in μB, are 0.63 on Ta.", "energy_eV": {"HSE06": -5405.07}, "of_which_Kumagai_Oba_correction_eV": 0.075, "nearest_atoms": ["Ta 1.25 -0.21 1.09", "Y -1.25 0.21 -1.09", "O 0.63 -0.85 -0.72", "O 0.04 -1.66 1.84", "O -0.41 0.95 0.91", "O 1.85 1.29 2.51", "O -0.04 1.85 -1.87", "O 2.88 -1.31 0.13", "O 2.33 -1.22 2.73", "O 2.31 1.36 -0.11", "O -2.00 -1.32 -2.57", "O -2.88 1.41 -0.05", "O -2.43 -1.38 0.16", "O -2.44 1.34 -2.80"], "next_state_found": {"method": "HSE06", "higher_by_eV": {"HSE06": 0.07}, "net_spin_μB": 1, "structure": "One Y lies on a 7-fold site of Zr, with 7 O at 2.18 to 2.36 Å. One Ta lies on a 7-fold site of Zr, with 7 O at 2.02 to 2.26 Å. Those two atoms are 3.47 Å apart. Its largest moments, in μB, are 0.66 on Ta."}}, {"method": "HSE06", "charge": -2, "stable_for_fermi_levels_eV": null, "net_spin_μB": 0, "structure": "One Ta lies on a 7-fold site of Zr, with 7 O at 2.00 to 2.28 Å. One Y lies on a 7-fold site of Zr, with 7 O at 2.18 to 2.37 Å. Those two atoms are 3.99 Å apart.", "energy_eV": {"HSE06": -5399.679}, "of_which_Kumagai_Oba_correction_eV": 0.257}], "search": {"charges_tried": [-4, -3, -2, -1, 0, 1, 2, 3], "r2SCAN_relaxations_in_the_small_cell": 445, "r2SCAN_relaxations_in_the_main_cell": 28, "HSE06_relaxations": 17}, "host_crystal": {"lattice": "relaxed in r²SCAN", "primitive_cell_Å": ["5.1540 0.0000 -0.0098", "0.0000 5.2256 0.0000", "-0.8618 0.0000 5.2606"], "atoms_Å": ["Zr 0.9036 0.2201 1.5249", "Zr 3.3885 5.0055 3.7259", "Zr 3.8195 2.8328 1.0956", "Zr 0.4727 2.3927 4.1552", "O -0.1904 3.8812 2.7459", "O 4.4826 1.3444 2.5049", "O 4.0516 1.2684 5.1352", "O 0.2405 3.9572 0.1156", "O 1.6574 0.8734 3.4432", "O 2.6348 4.3522 1.8076", "O 2.2039 3.4861 4.4379", "O 2.0883 1.7394 0.8129"], "static_permittivity_in_r2SCAN_xx_yy_zz": [22.5, 21.0, 16.8], "supercells": {"small": {"atoms": 72, "nearest_image_Å": 9.6}, "main": {"atoms": 144, "nearest_image_Å": 12.5, "matrix": [[-1, -2, -1], [1, -2, 1], [-2, 1, 1]], "k_point": [0.23, -0.23, 0.208]}, "large": {"atoms": 288, "nearest_image_Å": 16}}}, "notes_on_the_results": {"notes_with_values_in_HSE06_unless_they_name_another_method": ["Ta_Zr(+3) has a state in which atoms of the host have joined or left their sites to take the further holes, which isn't counted. It would lie under the less positive charges for a Fermi level below 0.52 eV.", "Y_Zr(+1) has a state in which atoms of the host have joined or left their sites to take the further holes, which isn't counted. It would lie under the less positive charges for a Fermi level below 0.91 eV. The state that is given lies 1.03 eV above it.", "Y_Zr(+2) has a state in which atoms of the host have joined or left their sites to take the further holes, which isn't counted. It would lie under the less positive charges for a Fermi level below 0.67 eV.", "In HSE06 the host traps a hole by itself, 0.17 eV from the band's edge, so a further one that a defect holds no more than 0.05 eV deeper isn't counted."]}, "run_times": ["search of many r²SCAN relaxations, four at a time, in the small cell, 11 runs (72 atoms): 729 to 2,449 s each on 16 vCPUs (AMD EPYC).", "r²SCAN relaxation, in the main cell, 30 runs: 39 to 254 s each on 8 vCPUs (AMD EPYC, Intel Xeon).", "HSE06 band edges, in the primitive cell (12 atoms): 15 s on 32 vCPUs (AMD EPYC).", "r²SCAN band edges, in the primitive cell, 2 runs (12 atoms): 4 to 33 s each on 32 vCPUs (AMD EPYC).", "HSE06 relaxation, in the main cell, 18 runs: 6 to 34 s each on one H100.", "r²SCAN relaxation, in the large cell, 4 runs: 4 to 9 s each on one H100.", "PBE0 relaxation, in the main cell, 6 runs: 5 to 11 s each on one H100.", "PBE0 band edges, in the primitive cell (12 atoms): 13 s on 32 vCPUs (AMD EPYC)."]}